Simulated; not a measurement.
{"formula": "CuScSnSe3", "space_group": "P2_1/m", "property": "band gap", "method": {"name": "HSE06, without phonons or spin–orbit coupling, but for the values that name the coupling", "program": "dft", "known_error": "In our tests on 80 compounds of Cu or Ag, HSE06 missed the measured gap by 0.35 eV on average, and was usually too narrow."}, "notes": ["HSE06's band edges were sought on its k-mesh, at points where the ground state's bands lie at or near their edges, and where its own levels pointed to a narrower gap. So a place that symmetry doesn't fix is usually taken from those bands, and is only rough.", "The change that spin–orbit coupling makes to the gap is from HSE06 made self-consistent with it.", "Coordinates of k are in the reciprocal axes of the conventional cell."], "structure": {"cell": {"a": 8.185, "b": 3.919, "c": 8.803, "beta": 104.96}, "sites": [["Cu", "2e", 0.0794, 0.25, 0.0819], ["Sc", "2e", 0.6763, 0.25, 0.6658], ["Sn", "2e", 0.1963, 0.25, 0.7407], ["Se", "2e", 0.1046, 0.25, 0.3661], ["Se", "2e", 0.5601, 0.25, 0.3437], ["Se", "2e", 0.7626, 0.25, 0.9809]], "relaxed_in": "r²SCAN", "starting_structure": "a calculated one from the Alexandria database"}, "values": {"band_gap_eV": 1.56, "gap_type": "indirect", "valence_top_at": "near k = (0.37, 0.06, −0.4)", "conduction_bottom_at": "zone-boundary point k = (0, 0.5, 0)", "least_direct_gap_eV": 1.73, "least_direct_gap_at": "near k = (0.01, 0, 0.22)", "band_gap_with_spin_orbit_eV": 1.51, "least_direct_gap_with_spin_orbit_eV": 1.71}, "ground_state": {"method": "r²SCAN", "program": "dft", "energy_above_hull_meV_per_atom": 51, "band_gap_eV": 1.0, "band_gap_with_spin_orbit_eV": 0.98, "magnetic_order": "none"}, "run_times": {"this_property": ["HSE06 single point with band energies, 2 runs (12 atoms): 23 s (18 k-points, bands at 3 k-points) and 29 s (70 k-points, bands at 7 k-points) on 16 vCPUs.", "HSE06+SOC single point with band energies (12 atoms, 18 k-points, bands at 3 k-points): 1.7 min on 32 vCPUs (Intel Xeon).", "Together these used 69 vCPU-minutes."]}}